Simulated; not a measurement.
{"formula": "BaMgIn11", "space_group": "C2/m", "property": "orbital make-up of the electronic states", "method": {"name": "r²SCAN, with Löwdin's projections of the states", "program": "our DFT code", "known_error": "In our tests on 61 crystals, our DFT code and VASP agreed within 0.05 eV on a centre and 1 point on a share nine times in ten, but another choice of orbitals often changes a share by 10 to 60% of itself, and typically moves a centre by 0.1 eV, or by 0.3 for an early metal's d and 0.7 for a metal's p."}, "notes": ["Our DFT code projects the states on free atoms' orbitals, made orthogonal by Löwdin's method, and our own script averages over energy, so counts and shares are approximate.", "A shell's centre is the mean energy of the middle 80% of its filled states, over all its element's atoms, and its marks are the means around their 10% and 90% points. Its count includes its share of the bonds, so a formally empty shell has one too.", "Energies are from the Fermi level, and states are counted down to −17 eV. A shell may have gaps between its marks, so its centre is a mean and needn't be a level. Weight in a distant band can pull a mark far out, and the centre too.", "Densities of states are of both spins, and are converged to about 5%, except beside narrow peaks and in dips. Those at the Fermi level are averaged over about 0.1 eV, so beside a steep edge they take in its tail.", "The rest of the states lies in shells that aren't named, such as most elements' outer s, or in no orbital, as between the atoms. Most metals' empty p shells aren't projected on, so their neighbours' counts and shares take in part of that weight.", "The empty d shell of Ba is projected on for the shares, and not for the counts.", "The d shell of Ba is wide enough to take in part of the neighbours' states, so its weight at the Fermi level can be too high.", "These states are calculated without spin–orbit coupling, which would split Ba 5p and In 5p."], "structure": {"cell": {"a": 6.058, "b": 14.241, "c": 8.768, "beta": 108.4}, "sites": [["Ba", "2a", 0, 0, 0], ["Mg", "2d", 0, 0.5, 0.5], ["In", "2c", 0, 0, 0.5], ["In", "4e", 0.25, 0.25, 0], ["In", "8j", 0.1147, 0.3904, 0.2275], ["In", "8j", 0.1964, 0.1777, 0.3605]], "relaxed_in": "r²SCAN", "starting_structure": "a calculated one from the Alexandria database"}, "values": {"filled_shells": {"Ba 5p": {"electrons_per_atom": 6.0, "centre_eV": -14.43, "lower_mark_eV": -14.5, "upper_mark_eV": -14.4}, "In 5s": {"electrons_per_atom": 1.3, "centre_eV": -4.85, "lower_mark_eV": -8.4, "upper_mark_eV": -1.1}, "In 5p": {"electrons_per_atom": 1.9, "centre_eV": -3.3, "lower_mark_eV": -7.6, "upper_mark_eV": -0.6}}, "states_at_the_fermi_level_per_eV_per_atom": 0.41, "mean_states_per_eV_per_atom_in_ranges_from_the_fermi_level": {"−1.5 to 0 eV": 0.43, "−0.3 to 0 eV": 0.41, "0 to 0.3 eV": 0.43, "0 to 1.5 eV": 0.47}, "shares_at_the_fermi_level_percent": {"In 5p": 63, "In 5s": 24, "Ba 5d": 7, "the rest": 5}, "states_at_the_fermi_level_per_eV_per_atom_of_its_element": {"Ba 5d": 0.4, "In 5s": 0.12, "In 5p": 0.3}}, "ground_state": {"method": "r²SCAN", "program": "our DFT code", "energy_above_hull_meV_per_atom": 53, "magnetic_order": "none"}, "notes_on_the_results": {"notes": ["Within 1.5 eV of the Fermi level the density of states, per eV and atom and averaged over about 0.1 eV, is highest (0.52) at the upper end of that range. Within 1.5 eV of the Fermi level it is lowest (0.40) at −0.15 eV."]}, "run_times": {"this_property": ["Our DFT code, r²SCAN single point with density of states, 2 runs (13 atoms, 245 k-points, 1,352-point k-mesh for the density of states): 60 to 88 s each on 16 vCPUs (AMD EPYC).", "Of these, the runs added for the analysis of the shells (methods run: r²SCAN) used 16 vCPU-minutes.", "Of these, the runs added for the analysis of the Fermi level (methods run: r²SCAN) used 23 vCPU-minutes.", "A calculation may also rest on runs that weren't added for it."]}}